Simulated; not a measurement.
{"formula": "Tl3InO6", "space_group": "R-3", "property": "relaxed structure and formation energy", "method": {"name": "r²SCAN", "program": "our DFT code", "known_error": "On oxides and halides in our tests, it missed measured formation enthalpies by 0.07 eV per atom and volumes by 1% on average. Its competing phases and elements may have used any of our builds. Put on one zero, their energies agreed within 0.13 meV per atom in nine of ten, but about one magnetic run in fifty ended in another state."}, "notes": ["A learned potential took the relaxation's first steps, and DFT finished it. No distortion of lower symmetry was looked for, except any that an order of spins or orbitals brings, so the crystal may be unstable against one.", "The values with spin–orbit coupling rest on a further run, with no atom moved. All the others leave it out. In our tests on six compounds, our DFT code and VASP differed by 0.01 eV per atom on average in the coupling's effect on the formation energy.", "The hull is built from a list of measured and predicted phases of these elements, in the same method. Most of those were relaxed by a learned potential and then loosely by DFT, which in a few left the potential's cell as it was.", "Without spin–orbit coupling, which lowers free atoms of Tl, Pb, Bi and Po, the cohesive energy is too high.", "A label such as In1 counts that element's sites, in the structure's order.", "The formation energy is relative to hcp Tl, tetragonal In and O₂ molecules.", "Our list of phases has no other structure of this formula, so none was compared.", "The gap of an oxide of Zn, Cd, In or tetravalent Sn in r²SCAN is often half the real one."], "caution": "Some of these results are doubtful; see the notes after them.", "structure": {"cell": {"a": 9.406, "c": 11.318}, "sites": [["Tl", "18f", 0.0405, 0.2661, 0.2114], ["In", "3a", 0, 0, 0], ["In", "3b", 0, 0, 0.5], ["O", "18f", 0.0259, 0.1864, 0.8768], ["O", "18f", 0.0254, 0.2114, 0.4037]], "relaxed_in": "r²SCAN", "before_relaxation": {"source": "a calculated one from the Alexandria database", "space_group": "R-3", "cell": {"a": 9.538, "c": 11.523}, "sites": [["Tl", "18f", 0.0402, 0.2652, 0.2119], ["In", "3a", 0, 0, 0], ["In", "3b", 0, 0, 0.5], ["O", "18f", 0.027, 0.1865, 0.8767], ["O", "18f", 0.0277, 0.2125, 0.4044]]}}, "values": {"formation_energy_eV_per_atom": -1.031, "energy_above_hull_meV_per_atom": 19, "cohesive_energy_eV_per_atom": 3.6, "band_gap_eV": 0.09, "gap_is_direct": true, "least_direct_gap_eV": 0.09, "density_g_per_cm3": 9.47, "volume_Å3_per_atom": 14.45, "magnetic_order": "none", "formation_energy_with_spin_orbit_eV_per_atom": -1.001, "band_gap_with_spin_orbit_eV": 0.09, "least_direct_gap_with_spin_orbit_eV": 0.11, "dimensions_of_bonding": 3, "is_polar": false, "nearest_neighbours_Å": {"In–O": 2.16, "Tl–O": 2.22}, "neighbours": {"Tl": "6 O at 2.22 to 2.38 Å", "In1": "6 O at 2.16 Å [InO₆ octahedron, angles 83 to 97°]", "In2": "6 O at 2.17 Å [InO₆ octahedron, angles 83 to 97°]", "O1": "1 In at 2.16 Å and 3 Tl (1 at 2.23, 1 at 2.29 and 1 at 2.32 Å)", "O2": "1 In at 2.17 Å and 3 Tl (1 at 2.22, 1 at 2.31 and 1 at 2.38 Å)"}, "shortest_distances_of_other_pairs_Å": {"Tl–In": 3.34, "Tl–Tl": 3.44}, "lowest_mixture_of_other_formulas": [{"formula": "Tl2O3", "space_group": "Ia-3", "share_of_atoms": 0.75, "formation_energy_eV_per_atom": -0.783, "structure_is_from": "the Materials Project"}, {"formula": "In2O3", "space_group": "Ia-3", "share_of_atoms": 0.25, "formation_energy_eV_per_atom": -1.851, "structure_is_from": "the Materials Project"}], "energy_above_that_mixture_meV_per_atom": 19}, "notes_on_the_results": {"notes": ["With a gap as narrow as this crystal's, r²SCAN can put the wrong valley lowest, as it does in Ge.", "Through its 6 O, Tl shares edges with 4 Tl and 2 In, and corners with 4 Tl (Tl–O–Tl 123 to 124°) and 2 In. Through its 6 O, each In shares edges with 6 Tl, and corners with 6 Tl.", "The relaxed crystal is itself among the listed phases, one from Alexandria.", "No moments survive from a start with parallel spins.", "The band gap is direct, at Γ. The valence bands are as high at the zone-boundary point k = (0.5, 0.5, 0), to within 0.01 eV. Here k is in the reciprocal axes of the conventional cell.", "Spin–orbit coupling changes the gap by at most a third, and on average narrows the direct gaps by under a third of the least one, so the bands are taken not to be inverted by it."]}, "run_times": {"relaxation_and_ground_state": ["The learned potential PET-MAD, first guess at the structure, which DFT may not use (20 atoms): 13 s on 4 vCPUs (AMD EPYC).", "Our DFT code, r²SCAN single point, 3 runs (20 atoms): from 6 s (81 k-points, light settings) to 19 s (108 k-points) on 4 vCPUs, summing to 33 s.", "Our DFT code, r²SCAN single point, 2 runs (20 atoms): 10 s (81 k-points, spin-polarised, light settings) and 59 s (324 k-points) on 16 vCPUs (Intel Xeon).", "Our DFT code, r²SCAN relaxation (20 atoms, 128 k-points, 4 steps): 6 s on 16 vCPUs (AMD EPYC).", "Our DFT code, r²SCAN single point with band energies, 2 runs (20 atoms, 196 k-points): 9 s (bands at 136 k-points) and 12 s (bands at 40 k-points) on 16 vCPUs.", "Our DFT code, r²SCAN+SOC single point with band energies, 2 runs (20 atoms, 108 k-points): 9 s (bands at 8 k-points) and 28 s (with a search for the band edges over many further k-points) on 16 vCPUs.", "Together these used 39 vCPU-minutes."]}}